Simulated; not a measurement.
{"formula": "Ce2N2Se", "space_group": "P-3m1", "property": "Bader charges", "method": {"name": "r²SCAN, with Bader's analysis of the density", "program": "our DFT code", "known_error": "In our tests on over 100 crystals, our DFT code's and VASP's mean charges of an element differed by 0.01 e in the median, and by about 0.3 e at most, in perchlorates, where our DFT code's match a calculation with all the electrons."}, "notes": ["A Bader charge is not an oxidation state: in a salt it's usually smaller, and in an alloy it also counts how the atoms share the space.", "Our own script averages the atoms' charges, and gives any maximum of the density on a bond between two like atoms of a non-metal or metalloid to those atoms.", "The remaining notes are on the crystal's structure and ground state.", "The gap in r²SCAN is typically 20 to 30% too narrow, by our tests."], "values": {"mean_charges_e": {"Ce": 2.01, "N": -1.46, "Se": -1.11}, "mean_basin_volumes_Å3": {"Ce": 17.6, "N": 14.6, "Se": 29.2}}, "structure": {"cell": {"a": 3.929, "c": 6.984}, "sites": [["Ce", "2d", "1/3", "2/3", 0.2972], ["N", "2d", "1/3", "2/3", 0.6239], ["Se", "1a", 0, 0, 0]], "relaxed_in": "r²SCAN", "starting_structure": "a calculated one from the Materials Project"}, "ground_state": {"method": "r²SCAN", "program": "our DFT code", "energy_above_hull_meV_per_atom": 0, "magnetic_order": "none"}, "run_times": {"this_property": ["Our DFT code, r²SCAN single point with Bader charges (5 atoms, 450 k-points): 15 s on 4 vCPUs (AMD EPYC)."]}}